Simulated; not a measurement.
{"formula": "CsHSO4", "space_group": "P2_1/c", "property": "electric field gradients and quadrupole couplings", "method": {"name": "r²SCAN", "program": "dft", "known_error": "In our tests on 74 crystals, 83 quadrupole couplings of various elements lay typically 10% from the measured ones, and within 25% four times in five, though small ones can be far off."}, "notes": ["The gradients are for atoms at rest. Vzz is the tensor's principal value of largest size. A coupling is the size of eQVzz/h, for the isotope's tabulated quadrupole moment Q (Stone, IAEA, INDC(NDS)-0833, 2021). A site's number counts its element's sites in the structure's order.", "Our tests had no ²H. Where water or a CH₃, NH₃ or NH₄ group turns, a measured coupling is an average, and can be far smaller.", "The remaining notes are on the crystal's structure and ground state.", "The gap in r²SCAN is typically 20 to 30% too narrow, by our tests."], "caution": "Some of these results are doubtful; see the notes after them.", "structure": {"cell": {"a": 8.188, "b": 5.8, "c": 11.077, "beta": 119.08}, "sites": [["Cs", "4e", 0.2144, 0.2416, 0.3466], ["H", "4e", 0.4664, 0.5096, 0.7169], ["S", "4e", 0.2556, 0.7336, 0.1022], ["O", "4e", 0.1076, 0.7376, 0.9604], ["O", "4e", 0.1972, 0.746, 0.2068], ["O", "4e", 0.3716, 0.539, 0.6167], ["O", "4e", 0.3871, 0.5402, 0.1291]], "relaxed_in": "r²SCAN", "starting_structure": "a calculated one from the Materials Project"}, "values": {"sites": {"Cs": {"Vzz_1e21_V_per_m2": 2.64, "asymmetry": 0.85, "isotope": "133Cs", "quadrupole_coupling_size_MHz": 0.219, "highest_NQR_line_MHz": 0.043}, "H": {"Vzz_1e21_V_per_m2": 2.32, "asymmetry": 0.17, "isotope": "2H", "quadrupole_coupling_size_MHz": 0.161, "highest_NQR_line_MHz": 0.127}, "S": {"Vzz_1e21_V_per_m2": 5.75, "asymmetry": 0.45, "isotope": "33S", "quadrupole_coupling_size_MHz": 9.65, "highest_NQR_line_MHz": 4.99}, "O1": {"Vzz_1e21_V_per_m2": 12.7, "asymmetry": 0.12, "Vzz_axis": "towards a neighbouring S", "isotope": "17O", "quadrupole_coupling_size_MHz": 7.89, "highest_NQR_line_MHz": 2.36}, "O2": {"Vzz_1e21_V_per_m2": 12.7, "asymmetry": 0.12, "Vzz_axis": "towards a neighbouring S", "isotope": "17O", "quadrupole_coupling_size_MHz": 7.84, "highest_NQR_line_MHz": 2.34}, "O3": {"Vzz_1e21_V_per_m2": 14.3, "asymmetry": 0.87, "Vzz_axis": "at 49° to the line to its nearest atom, an H", "isotope": "17O", "quadrupole_coupling_size_MHz": 8.85, "highest_NQR_line_MHz": 2.39}, "O4": {"Vzz_1e21_V_per_m2": 13.3, "asymmetry": 0.12, "Vzz_axis": "towards a neighbouring S", "isotope": "17O", "quadrupole_coupling_size_MHz": 8.23, "highest_NQR_line_MHz": 2.46}}}, "ground_state": {"method": "r²SCAN", "program": "dft", "energy_above_hull_meV_per_atom": 0, "magnetic_order": "none"}, "notes_on_the_results": {"notes": ["By Löwdin's projections, O1's p orbital along the axis of Vzz holds 1.44 electrons, and the two across it 1.76 each on average; O3's p orbital along the axis of Vzz holds 1.40 electrons, and the two across it 1.78 each on average; O4's p orbital along the axis of Vzz holds 1.44 electrons, and the two across it 1.77 each on average. These counts move charge from anions to cations, so they compare only between sites with like neighbours, and to about 0.03 electron. In our tests such counts followed large changes of a gradient, but not always those of about 10%.", "Where the asymmetry is near 1, Vzz's sign and axis say little."]}, "run_times": {"this_property": ["r²SCAN single point with electric field gradients (28 atoms, 96 k-points): 12 s on 16 vCPUs (AMD EPYC).", "r²SCAN single point (28 atoms, 96 k-points): 17 s on 16 vCPUs (AMD EPYC).", "Together these used 7.7 vCPU-minutes."]}}